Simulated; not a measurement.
{"formula": "InAs", "space_group": "F-43m", "property": "point defect", "of": {"defect": "I on As's site"}, "method": {"name": "r²SCAN+rVV10 supercell at one k-point, searched from several starting structures in PBEsol, corrected for its size, and set against HSE06's band edges, with the energies of the states that are stable or nearly so from a larger supercell of 128 atoms", "program": "VASP 6.6.1, with our DFT code for the band edges and the permittivity, and pydefect 0.10.1 for the correction", "known_error": "This sort of defect wasn't checked systematically, but donors' levels deeper than 0.1 eV were 0.4 eV from measured ones on average, and anion vacancies' 0.6 eV; formation energies were 0.5 eV off for Schottky and Frenkel pairs, nearly all in halides, and a like calculation of neutral oxygen vacancies was 0.8 eV off; those tests had no larger supercell. This method failed a later check on impurities in Ge, which was that check's only host with a gap under 1 eV. It missed 7 of 21 measured levels, and we allowed at most a fifth. With each missed one put at a band edge, it was off by 24% of the gap on average, and a guess of mid-gap by 23%. That leaves out 9 more, which it hadn't settled or hadn't been run for."}, "notes": ["Charges from +2 to 0 were calculated, in a supercell of 54 atoms whose images lie 12.9 Å apart. There, at one mean-value k-point, away from Γ, VASP relaxed eleven defect structures with PBEsol, and then, with r²SCAN+rVV10, the best at each charge that the defect held. A relaxation stops, often at its first step in the second functional, once it is predicted to gain under 4 meV more in the first or 8 meV in the second, and that gain is counted. One that runs out of steps may have up to 50 meV left. The size correction (after Kumagai and Oba) uses a static permittivity of 14.9, from our DFT code's perturbation theory with r²SCAN. That functional gives this crystal a direct gap of only 0.15 eV, so the permittivity is a rough one, from a coarse k-mesh that avoids the points of high symmetry."], "caution": "Some of these results are doubtful; see the notes after them.", "structure": {"cell": {"a": 6.082}, "sites": [["In", "4a", 0, 0, 0], ["As", "4c", 0.25, 0.25, 0.25]], "relaxed_in": "r²SCAN+rVV10", "starting_structure": "a measured one from the Crystallography Open Database"}, "values": {"host_band_gap_eV": 0.43, "stable_charges": [2, 1, 0], "further_charges_may_be_stable": true, "transition_levels": [{"charges": "+2/+1", "above_valence_band_eV": 0.41, "below_conduction_band_eV": 0.01, "kind": "shallow donor"}, {"charges": "+1/0", "above_valence_band_eV": 0.42, "below_conduction_band_eV": 0.0, "kind": "shallow donor"}], "formation_energy_with_fermi_level_at_valence_band_top_eV": {"+2": 0.05, "+1": 0.47, "0": 0.89}, "formation_energy_with_fermi_level_in_mid_gap_eV": 0.48, "growth_for_these_energies": {"favours_the_defect": "most", "chemical_potentials_from_elements_at_0_K_eV": {"I": -1.06, "As": -0.72}, "in_equilibrium_with": ["I₂ gas at 1000 K and 1 bar", "elemental In"]}}, "ground_state": {"method": "r²SCAN+rVV10", "program": "our DFT code", "energy_above_hull_meV_per_atom": 0, "magnetic_order": "none"}, "notes_on_the_results": {"notes": ["Aligned by the mean electrostatic potential, HSE06's valence-band top lies 0.14 eV below r²SCAN+rVV10's, and its conduction-band bottom 0.16 eV above r²SCAN+rVV10's, whose gap is 0.13 eV with the supercell's settings. Unless it is said below, a deep level stays put while those edges move, so its depth changes by that edge's shift.", "With r²SCAN+rVV10, VASP also relaxed the states that are stable or nearly so in a larger supercell, of 128 atoms whose images lie 17.2 Å apart, and corrected them likewise. That changed their energies by −0.04 eV at +2. The results include those changes, while the structures and any other state's energy are the first cell's. Counting from the valence-band top, the first cell alone gave (+2/+1) shallow, about 0.011 eV from the conduction-band bottom by a hydrogen-like model; (+1/0) shallow, under 0.01 eV from the conduction-band bottom by a hydrogen-like model.", "The level (+2/+1) is shallow: no deeper state of its electron was found by a search that began in PBEsol, and a hydrogen-like model with a calculated band mass of 0.046 free-electron masses binds it by roughly 0.011 eV. The level (+1/0) is shallow: no deeper state of its electron was found by a search that began in PBEsol, and a hydrogen-like model with a calculated band mass of 0.046 free-electron masses binds it by under 0.01 eV.", "At a charge of +2, it has 4 In at 2.99 to 3.07 Å, where As had 4 In at 2.63 Å.", "No run was made at a negative charge, since the search stops where PBEsol shows no level of the defect's own for more electrons, so such a state isn't ruled out.", "I₂ is taken as no richer than at 1000 K and 1 bar, and all else is at 0 K. The supercell's shape and volume were held, and the strain around this I reaches its images, so the formation energies may be too high or too low.", "With so narrow a gap in r²SCAN the bands are far from parabolic, so the band mass is rough, and so is a shallow level's depth. Only the nearest neighbours are listed, so longer bonds may be left out.", "The functionals r²SCAN+rVV10, HSE06 and DD-RSH-CAM agree that this defect can turn positive (a donor level), and that it is stable at a charge of +2, +1 and 0. A level counts here however deep it is, and needn't dope the crystal. Further charges may be stable in each. Of the levels that can be compared, (+2/+1) differs most: r²SCAN+rVV10, HSE06 and DD-RSH-CAM make it shallow by the same hydrogen-like model, and differ by 3% of the gap. These results aren't independent: each hybrid starts from r²SCAN+rVV10's structures and spins and tries no other charge, and r²SCAN+rVV10 takes HSE06's band edges.", "The remaining notes are on the crystal's structure and ground state.", "In r²SCAN+rVV10, a gap as narrow as this crystal's is often half the real one, or less."]}, "run_times": {"this_property": ["Our DFT code, r²SCAN single point, 2 runs (2 atoms): 2 s (6×6×6 k-mesh) and 6 s (9×9×9 k-mesh) on 4 vCPUs (AMD EPYC 9R45).", "Our DFT code, r²SCAN single point with band energies, 4 runs (2 atoms, 7×7×7 k-mesh): from 3 s (bands at 2 k-points) to 5 s (bands at 4 k-points) on 4 vCPUs, summing to 16 s.", "Our DFT code, HSE06 single point with band energies, 2 runs (2 atoms, 7×7×7 k-mesh): 5 s (bands at 1 k-point) and 17 s (bands at 2 k-points) on 16 vCPUs (AMD EPYC).", "Our DFT code, r²SCAN DFPT permittivity and Born charges with their ground state (2 atoms, 5×5×5 k-mesh): 16 s on 4 vCPUs (Intel Xeon Platinum 8488C).", "Our DFT code, r²SCAN DFPT Γ-point phonons with their ground state (2 atoms, 5×5×5 k-mesh): 31 s on 4 vCPUs (Intel Xeon Platinum 8259CL).", "pydefect, finite-size charge corrections, 10 runs: 1 to 3 s each on 4 vCPUs (AMD EPYC), summing to 23 s.", "Its runs, timed or not, include those on the perfect crystal, and any on an element, but not those behind its hull of competing phases."]}}